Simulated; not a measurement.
{"formula": "BaMo2H8", "space_group": "Cm", "property": "Bader charges", "method": {"name": "r²SCAN, with Bader's analysis of the density", "program": "our DFT code", "known_error": "In our tests on over 100 crystals, our DFT code's and VASP's mean charges of an element differed by 0.01 e in the median, and by about 0.3 e at most, in perchlorates, where our DFT code's match a calculation with all the electrons."}, "notes": ["Sites are numbered by element in the order of the structure's list, and are given only where an element's atoms differ by 0.05 e or more.", "A Bader charge is not an oxidation state: in a salt it's usually smaller, and in an alloy it also counts how the atoms share the space.", "Our own script averages the atoms' charges, and gives any maximum of the density on a bond between two like atoms of a non-metal or metalloid to those atoms.", "Electrons between the atoms, as in an electride, count as an atom's unless the density has a maximum there."], "caution": "The crystal's structure or ground state is in some doubt; see the notes after the results.", "values": {"mean_charges_e": {"Ba": 1.5, "Mo": 0.97, "H": -0.43}, "charges_of_unlike_sites_e": {"H1": -0.34, "H2": -0.49, "H3": -0.46, "H4": -0.44, "H5": -0.42}, "mean_basin_volumes_Å3": {"Ba": 25.5, "Mo": 14.6, "H": 7.1}}, "structure": {"cell": {"a": 4.481, "b": 9.126, "c": 5.451, "beta": 91.25}, "sites": [["Ba", "2a", 0, 0, 0], ["Mo", "4b", 0.0095, 0.3177, 0.4981], ["H", "2a", 0.5047, 0, 0.6508], ["H", "2a", 0.5086, 0, 0.3024], ["H", "4b", 0.2456, 0.2358, 0.2514], ["H", "4b", 0.4389, 0.3723, 0.5586], ["H", "4b", 0.4793, 0.1692, 0.8186]], "relaxed_in": "r²SCAN", "starting_structure": "a calculated one from the Alexandria database"}, "ground_state": {"method": "r²SCAN", "program": "our DFT code", "energy_above_hull_meV_per_atom": 21, "magnetic_order": "none"}, "notes_on_the_results": {"notes": ["The remaining notes are on the crystal's structure and ground state.", "The ground state's bands, in r²SCAN, touch or overlap only slightly, and that functional can close a real gap."]}, "run_times": {"this_property": ["Our DFT code, r²SCAN single point with Bader charges (11 atoms, 864 k-points): 21 s on 16 vCPUs (Intel Xeon)."]}}